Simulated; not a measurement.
{"formula": "C7H5ClN4O", "space_group": "P2_1/c", "property": "electric field gradients and quadrupole couplings", "method": {"name": "r²SCAN+rVV10", "program": "dft", "known_error": "In our tests on 74 crystals, 83 quadrupole couplings of various elements lay typically 10% from the measured ones, and within 25% four times in five, though small ones can be far off."}, "notes": ["The gradients are for atoms at rest. Vzz is the tensor's principal value of largest size. A coupling is the size of eQVzz/h, for the isotope's tabulated quadrupole moment Q (Stone, IAEA, INDC(NDS)-0833, 2021). A site's number counts its element's sites in the structure's order.", "Our tests had no ²H, and no ¹⁴N in a molecule. Where water or a CH₃, NH₃ or NH₄ group turns, a measured coupling is an average, and can be far smaller.", "The remaining notes are on the crystal's structure and ground state.", "In a crystal of molecules, the gap in r²SCAN+rVV10 was typically 35 to 45% narrower than by G₀W₀ in our tests."], "caution": "Some of these results are doubtful; see the notes after them.", "structure": {"cell": {"a": 7.297, "b": 6.109, "c": 17.831, "beta": 100.32}, "sites": [["C", "4e", 0.1435, 0.0305, 0.2251], ["C", "4e", 0.1635, 0.6288, 0.6714], ["C", "4e", 0.225, 0.4981, 0.8011], ["C", "4e", 0.2652, 0.6816, 0.1931], ["C", "4e", 0.3249, 0.6892, 0.8214], ["C", "4e", 0.3291, 0.7291, 0.9617], ["C", "4e", 0.3474, 0.6496, 0.2688], ["H", "4e", 0.066, 0.1791, 0.208], ["H", "4e", 0.0996, 0.6054, 0.6123], ["H", "4e", 0.213, 0.1245, 0.3439], ["H", "4e", 0.2804, 0.558, 0.1511], ["H", "4e", 0.4266, 0.503, 0.2874], ["O", "4e", 0.2275, 0.2099, 0.964], ["N", "4e", 0.3822, 0.2361, 0.0053], ["N", "4e", 0.4079, 0.72, 0.8994], ["N", "4e", 0.4049, 0.2429, 0.5798], ["N", "4e", 0.4572, 0.7445, 0.5236], ["Cl", "4e", 0.1003, 0.7166, 0.9625]], "relaxed_in": "r²SCAN+rVV10", "starting_structure": "a measured one from the Crystallography Open Database"}, "values": {"sites": {"C1": {"Vzz_1e21_V_per_m2": 3.14, "asymmetry": 0.09}, "C2": {"Vzz_1e21_V_per_m2": 3.43, "asymmetry": 0.02}, "C3": {"Vzz_1e21_V_per_m2": 3.03, "asymmetry": 0.28}, "C4": {"Vzz_1e21_V_per_m2": 3.18, "asymmetry": 0.09}, "C5": {"Vzz_1e21_V_per_m2": -3.15, "asymmetry": 0.96}, "C6": {"Vzz_1e21_V_per_m2": 1.15, "asymmetry": 0.9}, "C7": {"Vzz_1e21_V_per_m2": 2.9, "asymmetry": 0.27}, "H1": {"Vzz_1e21_V_per_m2": 2.86, "asymmetry": 0.06, "isotope": "2H", "quadrupole_coupling_size_MHz": 0.198, "highest_NQR_line_MHz": 0.151}, "H2": {"Vzz_1e21_V_per_m2": 2.85, "asymmetry": 0.06, "isotope": "2H", "quadrupole_coupling_size_MHz": 0.197, "highest_NQR_line_MHz": 0.151}, "H3": {"Vzz_1e21_V_per_m2": 2.72, "asymmetry": 0.07, "isotope": "2H", "quadrupole_coupling_size_MHz": 0.188, "highest_NQR_line_MHz": 0.144}, "H4": {"Vzz_1e21_V_per_m2": 2.82, "asymmetry": 0.06, "isotope": "2H", "quadrupole_coupling_size_MHz": 0.195, "highest_NQR_line_MHz": 0.149}, "H5": {"Vzz_1e21_V_per_m2": 2.83, "asymmetry": 0.07, "isotope": "2H", "quadrupole_coupling_size_MHz": 0.195, "highest_NQR_line_MHz": 0.15}, "O": {"Vzz_1e21_V_per_m2": 23.8, "asymmetry": 0.5, "isotope": "17O", "quadrupole_coupling_size_MHz": 14.7, "highest_NQR_line_MHz": 4.23}, "N1": {"Vzz_1e21_V_per_m2": -3.7, "asymmetry": 0.27, "isotope": "14N", "quadrupole_coupling_size_MHz": 1.83, "highest_NQR_line_MHz": 1.49}, "N2": {"Vzz_1e21_V_per_m2": -7.29, "asymmetry": 0.55, "isotope": "14N", "quadrupole_coupling_size_MHz": 3.6, "highest_NQR_line_MHz": 3.2}, "N3": {"Vzz_1e21_V_per_m2": 9.32, "asymmetry": 0.15, "isotope": "14N", "quadrupole_coupling_size_MHz": 4.61, "highest_NQR_line_MHz": 3.63}, "N4": {"Vzz_1e21_V_per_m2": 8.39, "asymmetry": 0.78, "isotope": "14N", "quadrupole_coupling_size_MHz": 4.15, "highest_NQR_line_MHz": 3.92}, "Cl": {"Vzz_1e21_V_per_m2": 40.0, "asymmetry": 0.09, "Vzz_axis": "along a (towards a neighbouring C)", "isotope": "35Cl", "quadrupole_coupling_size_MHz": 78.9, "highest_NQR_line_MHz": 39.5}}}, "ground_state": {"method": "r²SCAN+rVV10", "program": "dft", "energy_above_hull_meV_per_atom": 482, "magnetic_order": "none"}, "notes_on_the_results": {"notes": ["Among the atoms of Cl, Vzz lies along 2 different directions.", "By Löwdin's projections, Cl's p orbital along the axis of Vzz holds 1.19 electrons, and the two across it 1.90 each on average. These counts move charge from anions to cations, so they compare only between sites with like neighbours, and to about 0.03 electron. In our tests such counts followed large changes of a gradient, but not always those of about 10%.", "Where the asymmetry is near 1, Vzz's sign and axis say little."]}, "run_times": {"this_property": ["r²SCAN+rVV10 single point with electric field gradients (72 atoms, 50 k-points): 40 s on 16 vCPUs (Intel Xeon).", "r²SCAN+rVV10 single point (72 atoms, 50 k-points): 74 s on 16 vCPUs (Intel Xeon).", "Together these used 30 vCPU-minutes."]}}